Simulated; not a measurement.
{"formula": "AgAuGa2Se4", "space_group": "I-4", "property": "Raman spectrum", "method": {"name": "harmonic modes at Γ, from force constants by displacements in r²SCAN+rVV10, and Born charges and Raman tensors by perturbation theory in r²SCAN, with Placzek's formula for a powder's areas at 532 nm and 300 K, off resonance", "program": "The DFT code, with our own scripts for the modes, their symmetries and their areas", "known_error": "In our tests on 40 insulators, half of 110 measured Raman lines were met within 1.4%, and nine in ten within 7%; none of those crystals had an imaginary mode at Γ."}, "notes": ["Strongest means of largest area. Widths aren't calculated, and a narrow line may stand taller.", "A mode whose frequency is imaginary or zero has no Raman strength.", "Only a few kinds of bond are examined in naming a mode's motion, so it may also stretch others.", "An imaginary frequency means that in r²SCAN+rVV10 the crystal would distort along that vibration.", "A negative frequency is an imaginary one.", "Stability away from Γ wasn't calculated.", "The values leave out spin–orbit coupling.", "The remaining notes are on the crystal's structure and ground state.", "r²SCAN+rVV10 puts Cu's and Ag's filled d levels too high, so such a compound's gap is typically 0.6 to 1.1 eV too narrow, and can close."], "caution": "Some of these results are doubtful; see the notes after them.", "values": {"lines_allowed_by_symmetry": 15, "strongest_line_cm-1": null, "strongest_line_percent_of_area": null, "strongest_line_efficiency_1e-9_per_cm_per_sr": null, "total_efficiency_1e-9_per_cm_per_sr": null, "lines": [{"frequency_cm-1": -21, "symmetry": "E", "area_percent_of_strongest": null, "kinetic_energy_and_motion": "Au 47%, Ag 24%, Se 24%"}, {"frequency_cm-1": 14, "symmetry": "B", "area_percent_of_strongest": null, "kinetic_energy_and_motion": "Au 63%, Ga 20%, Se 17%"}, {"frequency_cm-1": 54, "symmetry": "B", "area_percent_of_strongest": null, "kinetic_energy_and_motion": "Ag 65%, Se 17%, Ga 15%"}, {"frequency_cm-1": 72, "symmetry": "E", "area_percent_of_strongest": null, "kinetic_energy_and_motion": "Ga 33%, Se 31%, Ag 25%"}, {"frequency_cm-1": 124, "symmetry": "E", "area_percent_of_strongest": null, "kinetic_energy_and_motion": "Se 42%, Ga 32%"}, {"frequency_cm-1": 142, "symmetry": "B", "area_percent_of_strongest": null, "kinetic_energy_and_motion": "Se 70%, Ga 23%"}, {"frequency_cm-1": 155, "symmetry": "B", "area_percent_of_strongest": null, "kinetic_energy_and_motion": "Se 55%, Ga 24%, Ag 21%"}, {"frequency_cm-1": 161, "symmetry": "E", "area_percent_of_strongest": null, "kinetic_energy_and_motion": "Se 71%, Ag 21%"}, {"frequency_cm-1": 165, "symmetry": "A", "area_percent_of_strongest": null, "kinetic_energy_and_motion": "Se 100%"}, {"frequency_cm-1": 179, "symmetry": "A", "area_percent_of_strongest": null, "kinetic_energy_and_motion": "Se 100%"}, {"frequency_cm-1": 204, "symmetry": "A", "area_percent_of_strongest": null, "kinetic_energy_and_motion": "Se 100%; stretches Ga–Se"}, {"frequency_cm-1": 237, "symmetry": "B", "area_percent_of_strongest": null, "kinetic_energy_and_motion": "Ga 59%, Se 41%; stretches Ga–Se"}, {"frequency_cm-1": 237, "symmetry": "E", "area_percent_of_strongest": null, "kinetic_energy_and_motion": "Ga 65%, Se 35%; stretches Ga–Se"}, {"frequency_cm-1": 244, "symmetry": "B", "area_percent_of_strongest": null, "kinetic_energy_and_motion": "Se 59%, Ga 41%; stretches Ga–Se"}, {"frequency_cm-1": 244, "symmetry": "E", "area_percent_of_strongest": null, "kinetic_energy_and_motion": "Se 56%, Ga 44%; stretches Ga–Se"}], "optical_modes_by_where_symmetry_allows_them": {"Raman": "3A", "Raman and infrared": "6B + 6E"}, "mean_electronic_permittivity": null}, "structure": {"cell": {"a": 5.934, "c": 11.039}, "sites": [["Ag", "2a", 0, 0, 0], ["Au", "2c", 0, 0.5, 0.25], ["Ga", "2b", 0, 0, 0.5], ["Ga", "2d", 0, 0.5, 0.75], ["Se", "8g", 0.2223, 0.2484, 0.6258]], "relaxed_in": "r²SCAN+rVV10", "starting_structure": "a calculated one from the Open Quantum Materials Database"}, "ground_state": {"method": "r²SCAN+rVV10", "program": "dft", "energy_above_hull_meV_per_atom": 54, "magnetic_order": "none"}, "notes_on_the_results": {"notes": ["In r²SCAN+rVV10 the crystal has almost no gap, so any laser would be in resonance.", "In r²SCAN+rVV10 the least direct gap is only 0.25 eV, under our limit of 0.3 eV, below which the response to a field may not be converged.", "In r²SCAN+rVV10 the least direct gap is only 0.25 eV, under our limit of 0.7 eV, below which a response of third order depends strongly on the gap, and may not be converged. So the lines' areas, the permittivity and any longitudinal frequency are unsettled, and nothing that rests on them counts as a value.", "Its lines under 50 cm⁻¹ aren't counted among the strongest, in the shares or in the efficiencies. They lie close to the laser's own line, and their areas go nearly as the inverse square of an unsure frequency. As calculated, and in percent of the strongest line above 50 cm⁻¹, the area is 134 at 14 cm⁻¹.", "By the unsettled areas, the line of largest area above 50 cm⁻¹, at 179 cm⁻¹ and of symmetry A, has an efficiency of 45723 × 10⁻⁹ per cm and steradian, and 74% of the area of all the transverse lines above 50 cm⁻¹. Together, they have 62072 × 10⁻⁹ per cm and steradian.", "In the vibration at 179 cm⁻¹, with the largest move of an atom taken as 0.1 Å, the first-order changes of length include +0.05 to +0.06 Å for Ga–Se (2.42 Å long), −0.08 Å for Au–Se (2.60 Å long) and −0.04 Å for Ag–Se (2.62 Å long).", "For the three strongest lines above 50 cm⁻¹ by the unsettled areas, the sites with at least 15% of the kinetic energy are: Se (100%) in the A line at 179 cm⁻¹; Se (42%) and Ga1 (19%) in the E line at 124 cm⁻¹; Se (71%) and Ag (21%) in the E line at 161 cm⁻¹. An element's sites are numbered in the structure's order.", "With a least direct gap of only 0.25 eV in r²SCAN+rVV10, the Raman strengths are rough, and in our test a gap of 1.2 eV gave ZnO the wrong strongest line. They grow fast as a gap narrows, so any error in the gap shows in them, and a laser of 2.33 eV that is near the real gap, or above it, gives other strengths, by resonance.", "Polar modes are given at their transverse frequencies, with only the Raman area that is scattered within about 15 cm⁻¹ of those. Their longitudinal and oblique waves scatter at other frequencies, up to 263 cm⁻¹, and are left out of the lines, the total and the shares."]}, "run_times": {"this_property": ["r²SCAN+rVV10 finite-difference Γ-point phonons with their ground state, 2 runs (8 atoms): 2.5 min (200 k-points) and 7.8 min (800 k-points) on 16 vCPUs (Intel Xeon).", "r²SCAN DFPT permittivity and Born charges with their ground state (8 atoms, 200 k-points, further k-points of its own for the field's response): 2.6 min on 16 vCPUs (Intel Xeon).", "r²SCAN DFPT Raman tensors and χ⁽²⁾ with their ground state (8 atoms, 4×4×4 k-mesh, 8×8×8 k-mesh for the density and further k-points of its own for the field's response): 7.1 min on 16 vCPUs (AMD EPYC).", "Together these used 5.3 vCPU-hours."]}}